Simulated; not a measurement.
{"formula": "V2RhPt9", "space_group": "P4/mmm", "property": "magnetic moments under pressure", "method": {"name": "r²SCAN, from cells of slightly less and more volume with the shape and atoms relaxed, at 0 K", "program": "dft", "known_error": "In our tests of r²SCAN on three strongly magnetic metals, the net moment's fall with pressure was within 12% of the measured one in two of them, but three times too small in YFe₂, and in 29 crystals whose d ln m/d ln V was 1 or more, another meta-GGA found no magnetic order in half, and typically differed by a factor of two in the rest."}, "notes": ["The values leave out spin–orbit coupling.", "The remaining notes are on the crystal's structure and ground state.", "r²SCAN can give a metal moments that are too large, or that the real one lacks, and can choose the wrong order."], "caution": "The crystal's structure or ground state is in some doubt; see the notes after the results.", "values": {"log_moment_slope_with_log_volume": null, "hydrostatic_bulk_modulus_GPa": null}, "structure": {"cell": {"a": 3.895, "c": 11.718}, "sites": [["V", "2g", 0, 0, 0.3291], ["Rh", "1a", 0, 0, 0], ["Pt", "1c", 0.5, 0.5, 0], ["Pt", "2e", 0, 0.5, 0.5], ["Pt", "2h", 0.5, 0.5, 0.3354], ["Pt", "4i", 0, 0.5, 0.1711]], "relaxed_in": "r²SCAN", "starting_structure": "a calculated one from the Alexandria database"}, "ground_state": {"method": "r²SCAN", "program": "dft", "energy_above_hull_meV_per_atom": 32, "magnetic_order": "ferromagnetic", "kind_of_order_is_decided_in_this_method": false}, "notes_on_the_results": {"notes": ["The moments end in another state, even with no strain, so the numbers that follow may be far off, and don't count as results. With 2% less and more volume (steps of 0.02 in ln V), and the shape and atoms relaxed, in the same magnetic order, the pressure changes by +5.33 and −4.76 GPa, which is a bulk modulus of 252 GPa. Each 1% of volume changes a by 0.34% and c by 0.33%. The integral of the spin density's size, which is 0.48 μB per atom, changes by −6.86% when squeezed and by +6.88% when stretched, so d ln m/d ln V is 3.43. The net moment changes by +0.088 and −0.090 μB per formula unit.", "The remaining notes are on the crystal's structure and ground state.", "The magnetic order is undecided, since the lowest states are too close to rank with confidence."]}, "run_times": {"this_property": ["r²SCAN relaxation in a fixed cell, 5 runs (12 atoms, 486 k-points, spin-polarised): from 10 s (2 steps) to 49 s (3 steps) on 16 vCPUs, summing to 2.4 min."]}}